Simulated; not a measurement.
{"formula": "Tb3Mn3Ga2Si", "space_group": "P-62m", "property": "shifts of the vibrations at Γ with pressure", "method": {"name": "harmonic modes at Γ, from force constants by displacements in r²SCAN, in cells with 2% less and more volume, with the shape and atoms relaxed, in the same magnetic order", "program": "Our DFT code, with our own scripts for the modes and their slopes", "known_error": "In our only test on a metal, Sb, the slope was nearly twice the measured one, while in 14 insulators without moments, half of 62 measured slopes, all under 10 cm⁻¹ per GPa, were met within 0.4."}, "notes": ["A Grüneisen parameter is −d ln ν/d ln V, and a slope is that times the frequency over the bulk modulus, both at zero pressure and 0 K.", "In our tests, two codes' Grüneisen parameters differed by up to 0.15 for lines above 170 cm⁻¹, and mostly by up to 0.4 for those from 90 to 150, and none under 90 was compared. For a line near 90 cm⁻¹ that pressure softens fast, they were −5.9 and −4.4.", "In our tests on 20 non-magnetic metals in r²SCAN, 1.5 times the k-points along each axis changed the highest line's Grüneisen parameter by 3% or less in 18, and by 10 and 14% in the other two.", "The magnetic order lowers the symmetry, and so splits some lines. Their means are given.", "The k-points can move a metal's low modes far: in our tests a denser mesh raised one by half in one metal, and made a large imaginary one real in another.", "Our tests of these vibrations against measurement had no crystal with a partly filled 4f shell in the core.", "The remaining notes are on the crystal's structure and ground state.", "Tb is calculated as trivalent, with its 4f electrons held in the core, so their moment and levels are left out. Its PAW file is pslibrary's, regenerated with an added f projector that was set by agreement with VASP.", "r²SCAN can give a metal moments that are too large, or that the real one lacks, and can choose the wrong order.", "r²SCAN's large moments on Mn made several metals' volumes over 5% too large in our tests."], "caution": "Some of these results are doubtful; see the notes after them.", "values": {"highest_mode_slope_cm-1_per_GPa": 6.5, "highest_mode_gruneisen_parameter": 1.75, "least_gruneisen_parameter_of_modes_from_50_cm-1": 0.8, "modes": [{"frequency_cm-1": 88, "symmetry": "E′", "allowed_in": "Raman and infrared", "gruneisen_parameter": 0.9, "slope_cm-1_per_GPa": 1.0, "kinetic_energy_and_motion": "Tb 75%, Ga 16%"}, {"frequency_cm-1": 91, "symmetry": "A1′", "allowed_in": "Raman", "gruneisen_parameter": 1.1, "slope_cm-1_per_GPa": 1.3, "kinetic_energy_and_motion": "Tb 98%"}, {"frequency_cm-1": 102, "symmetry": "E″", "allowed_in": "Raman", "gruneisen_parameter": 1.5, "slope_cm-1_per_GPa": 1.9, "kinetic_energy_and_motion": "Tb 100%"}, {"frequency_cm-1": 116, "symmetry": "A2′", "allowed_in": "neither Raman nor infrared", "gruneisen_parameter": 1.7, "slope_cm-1_per_GPa": 2.6, "kinetic_energy_and_motion": "Tb 72%, Mn 28%"}, {"frequency_cm-1": 123, "symmetry": "A2″", "allowed_in": "infrared", "gruneisen_parameter": 0.8, "slope_cm-1_per_GPa": 1.3, "kinetic_energy_and_motion": "Mn 63%, Tb 17%"}, {"frequency_cm-1": 137, "symmetry": "E′", "allowed_in": "Raman and infrared", "gruneisen_parameter": 1.4, "slope_cm-1_per_GPa": 2.5, "kinetic_energy_and_motion": "Mn 59%, Tb 36%"}, {"frequency_cm-1": 149, "symmetry": "E′", "allowed_in": "Raman and infrared", "gruneisen_parameter": 1.1, "slope_cm-1_per_GPa": 2.2, "kinetic_energy_and_motion": "Ga 54%, Mn 43%"}, {"frequency_cm-1": 149, "symmetry": "A2′", "allowed_in": "neither Raman nor infrared", "gruneisen_parameter": 1.3, "slope_cm-1_per_GPa": 2.5, "kinetic_energy_and_motion": "Mn 72%, Tb 28%"}, {"frequency_cm-1": 157, "symmetry": "A1″", "allowed_in": "neither Raman nor infrared", "gruneisen_parameter": 1.7, "slope_cm-1_per_GPa": 3.6, "kinetic_energy_and_motion": "Ga 100%"}, {"frequency_cm-1": 160, "symmetry": "E″", "allowed_in": "Raman", "gruneisen_parameter": 1.6, "slope_cm-1_per_GPa": 3.2, "kinetic_energy_and_motion": "Mn 100%"}, {"frequency_cm-1": 171, "symmetry": "E′", "allowed_in": "Raman and infrared", "gruneisen_parameter": 1.67, "slope_cm-1_per_GPa": 3.7, "kinetic_energy_and_motion": "Mn 52%, Ga 45%"}, {"frequency_cm-1": 174, "symmetry": "A2″", "allowed_in": "infrared", "gruneisen_parameter": 1.8, "slope_cm-1_per_GPa": 4.1, "kinetic_energy_and_motion": "Ga 75%, Tb 25%"}, {"frequency_cm-1": 175, "symmetry": "E′", "allowed_in": "Raman and infrared", "gruneisen_parameter": 1.72, "slope_cm-1_per_GPa": 3.9, "kinetic_energy_and_motion": "Ga 61%, Tb 24%"}, {"frequency_cm-1": 182, "symmetry": "A1′", "allowed_in": "Raman", "gruneisen_parameter": 1.41, "slope_cm-1_per_GPa": 3.3, "kinetic_energy_and_motion": "Mn 98%"}, {"frequency_cm-1": 252, "symmetry": "E′", "allowed_in": "Raman and infrared", "gruneisen_parameter": 1.44, "slope_cm-1_per_GPa": 4.7, "kinetic_energy_and_motion": "Si 89%; stretches Mn–Si"}, {"frequency_cm-1": 286, "symmetry": "A2″", "allowed_in": "infrared", "gruneisen_parameter": 1.75, "slope_cm-1_per_GPa": 6.5, "kinetic_energy_and_motion": "Si 84%, Mn 16%; stretches Mn–Si"}], "bulk_modulus_GPa": 77, "percent_change_of_axes_for_1_percent_of_volume": {"a": 0.36, "c": 0.29}}, "structure": {"cell": {"a": 7.107, "c": 4.157}, "sites": [["Tb", "3f", 0.4163, 0, 0], ["Mn", "3g", 0.7701, 0, 0.5], ["Ga", "2d", "1/3", "2/3", 0.5], ["Si", "1a", 0, 0, 0]], "relaxed_in": "r²SCAN", "starting_structure": "a calculated one from the Materials Project"}, "ground_state": {"method": "r²SCAN", "program": "our DFT code", "energy_above_hull_meV_per_atom": 30, "magnetic_order_without_4f_moments": "antiferromagnetic"}, "notes_on_the_results": {"notes": ["If it's really a metal, free electrons largely hide the infrared lines.", "A separate calculation of its harmonic spectrum, by frozen waves, found no imaginary mode at its own wavevectors.", "The remaining notes are on the crystal's structure and ground state.", "The crystal lies 30 meV per atom above another structure of this formula, one from the Materials Project in space group P-6.", "A non-collinear magnetic order, of which none was calculated, is likely to be lower.", "In its magnetic order, a distortion strains the crystal by up to 0.7% and shifts atoms by up to 0.03 Å, which is averaged out in the structure that is given."]}, "run_times": {"this_property": ["Our DFT code, r²SCAN relaxation in a fixed cell, 7 runs (18 atoms, 240 k-points, spin-polarised): from 3.8 min (3 steps) to 11 min (5 steps) on 16 vCPUs (Intel Xeon), summing to 44 min.", "Our DFT code, r²SCAN finite-difference Γ-point phonons with their ground state, 3 runs (18 atoms, 240 k-points, spin-polarised): 2.0 to 2.2 h each on 16 vCPUs (Intel Xeon), summing to 6.3 h.", "Together these used 112 vCPU-hours."]}}